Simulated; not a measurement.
{"formula": "FeSi2", "space_group": "Cmce", "property": "surface energy and band edges", "of": {"face": "(1 0 0)", "termination": "Fe, with 4 Si at 0.88 Å beneath it as cut"}, "method": {"name": "r²SCAN on a slab, with HSE06 for the band edges that are marked so", "program": "dft", "known_error": "In our tests on ten faces, ionisation energies were on average 0.4 eV off in HSE06 and 0.8 in r²SCAN, and up to 1.1 and 1.7 too low (MgO), and seven faces' affinities 0.3 and 0.4 eV off on average, and up to 0.9 and 1.2; the surface energy is untested."}, "notes": ["The slab has no spin, so any moment that Fe would take up at the face is left out.", "The band edges are the crystal's own, and leave out the face's states in the gap.", "The cut breaks 26.8 Fe–Si (2.35 to 2.36 Å) and 13.4 Si–Si (2.45 to 2.54 Å) bonds per nm², for the two new faces together.", "The slab is bare and stoichiometric. A learned potential (PET-OMat) chose its cut and starting positions, from which r²SCAN relaxed it, with its middle held. A reconstruction may have been missed.", "The remaining notes are on the crystal's structure and ground state.", "In an intermetallic compound, boride, carbide or silicide of a transition metal, the gap in r²SCAN can be too wide as well as too narrow."], "caution": "Some of these results are doubtful; see the notes after them.", "structure": {"cell": {"a": 9.814, "b": 7.704, "c": 7.755}, "sites": [["Fe", "8d", 0.2168, 0, 0], ["Fe", "8f", 0, 0.1932, 0.1878], ["Si", "16g", 0.1267, 0.0444, 0.727], ["Si", "16g", 0.1282, 0.2265, 0.4506]], "relaxed_in": "r²SCAN", "starting_structure": "a measured one from the Crystallography Open Database", "slab": {"atoms": 120, "thickness_A": 24.5, "surface_cell": {"a": 7.7, "b": 7.75, "gamma": 90.0}}}, "values": {"surface_energy_J_per_m2": 2.69, "ionisation_energy_eV": 4.43, "electron_affinity_eV": 3.49, "ionisation_energy_hse06_eV": 4.69, "electron_affinity_hse06_eV": 3.09, "gap_at_face_eV": 0.18, "filled_surface_states_above_valence_top_eV": 0.24, "empty_surface_states_below_conduction_bottom_eV": 0.53, "tensile_surface_stress_averaged_over_directions_N_per_m": 1.7, "outer_atoms_move_out_from_slab_middle_A": {"Fe": -0.14}}, "measured": ["Measured on FeSi2 (β, Cmce): ionisation energy 4.71 eV (n-type epitaxial film, photoelectron threshold).", "Measured on FeSi2 (β, Cmce): ionisation energy 4.71 eV (n-type film, epitaxial on Si(111), photoelectron threshold)."], "ground_state": {"method": "r²SCAN", "program": "dft", "energy_above_hull_meV_per_atom": 0, "magnetic_order": "none"}, "notes_on_the_results": {"notes": ["The band edges in HSE06 rest on its gap for the crystal, of 1.60 eV. If this gap lies between the filled and the empty d levels of Fe, HSE06 may overstate it, since in pyrite it sets such levels over 1 eV farther apart than GW does (Zhang and Jiang, 2021, Front. Chem. 9, 747972)."]}, "run_times": {"this_property": ["The learned potential PET-OMat, first guess at the structure, which DFT may not use (24 atoms): 13 s on 4 vCPUs (AMD EPYC).", "The learned potential PET-OMat, screening and relaxations of candidate slabs, 5 runs: from 49 s (at most 128 atoms, 1 face) to 5.4 min (at most 128 atoms, 12 faces) on 16 vCPUs, summing to 12 min.", "r²SCAN relaxation in a fixed cell, 8 runs (cell with vacuum): from 80 s (48 atoms, 12 k-points, 5 steps) to 9.9 min (72 atoms, 36 k-points, 3 steps) on 16 vCPUs, summing to 29 min.", "r²SCAN single point, 13 runs: from 16 s (48 atoms, 12 k-points, cell with vacuum) to 9.3 min (72 atoms, 81 k-points, cell with vacuum) on 16 vCPUs (AMD EPYC), summing to 34 min.", "r²SCAN single point, 2 runs (24 atoms): 12 s (5×5×5 k-mesh) and 45 s (112 k-points) on 4 vCPUs (AMD EPYC).", "HSE06 single point with band energies (24 atoms, 64 k-points, bands at 4 k-points): 4.6 min on 16 vCPUs (AMD EPYC).", "r²SCAN single point with band energies (24 atoms, 64 k-points, bands at 1 k-point): 12 s on 4 vCPUs (AMD EPYC).", "r²SCAN single point with band energies (120 atoms, 16 k-points, bands at 16 k-points, cell with vacuum): 4.7 min on 16 vCPUs (AMD EPYC).", "HSE06 single point, 3 runs (cell with vacuum): from 23 min (48 atoms, 12 k-points) to 80 min (72 atoms, 9 k-points) on 16 vCPUs (AMD EPYC), summing to 2.2 h.", "Together these used 59 vCPU-hours.", "These runs were for 3 cuts of its faces together."]}}